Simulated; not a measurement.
{"material": "amorphous SiO₂/largely crystalline HfO₂ with an oxide layer of 75% Ge and 25% Po", "family": "dipole layers between amorphous silica and largely crystalline hafnia", "design": {"dopant": "Po", "codopant": "Ge", "share": 75}, "added_cations_1e14_per_cm2": {"Ge": 5.44, "Po": 1.81}, "method": "Learned potentials made this structure. NEP89 quenched the two films, and PET-MAD relaxed them, and then, with every mass set to 25 u, melted the middle of the stack at 5000 K, held it at 3200 K for 4.5 ps, cooled it to 1400 K in 9 ps and then to 100 K, and relaxed it. r²SCAN at 500 eV (PAW, Γ point, dipole correction) then relaxed it for up to 12 steps, towards 0.12 eV/Å. Atoms tagged 0 stayed where the potentials put them, and those tagged 2 moved as one body. The undoped stacks' and crystalline oxides' values were calculated beforehand in the DFT code, with the same PAW files. A threshold shift is the vacuum step of a blank, which is the same stack with a layer of HfO₂, less this stack's.", "check_against_measurements": "This method missed its check: for six elements, differences between mean shifts were 0.32 V off, where 0.25 was allowed and predicting no change gives 0.44. That supports a large change's direction, and not its size. The other quantities are unchecked. No measured shift was compared for Ge. No measured shift was compared for Po.", "limits": "There is no silicon channel, gate metal or fixed charge, and the layer was put at the interface by hand. The potentials have no explicit long-range electrostatics. PET-MAD's energies favour large dipoles more than r²SCAN's do, so it probably exaggerates differences between layers. The slab's free faces can set its gap. The melt's height is fixed by an assumed volume for each oxide, which the added thickness mostly repeats.", "note": "This is one small glass. Its step scatters from glass to glass by 0.6 to 1.2 V, depending on the layer, so only the mean of many is a prediction. A state's shares are as the DFT code divides it among the atoms, and another division would give other shares.", "zero_of_the_shifts": "The blank only adds HfO₂ to HfO₂, which should shift nothing, yet its vacuum step lies 0.26 ± 0.05 V from that of the stack with no layer, for an unknown cause. So the zero of these shifts is unsure by about that much, and those from the blank were mostly more negative than the measured ones.", "threshold_shift_of_all_cells_V": {"mean": -0.609, "standard_error": 0.074, "cells": 126, "mean_from_the_stack_with_no_layer": -0.348}, "r2SCAN": {"vacuum_step_hafnia_less_silica_eV": -0.311, "slab_gap_eV": 3.351, "highest_filled_state_shares": {"O": 0.96, "Si": 0.0, "Hf": 0.04, "Ge": 0.0, "Po": 0.0}, "lowest_empty_state_shares": {"O": 0.5, "Si": 0.03, "Hf": 0.02, "Ge": 0.01, "Po": 0.45}, "threshold_shift_V": -0.655, "largest_force_left_eV_per_angstrom": 0.075, "dopants": {"Ge": {"effective_coordination_number": 4.11, "oxygen_bond_angstrom": 1.762, "share_of_its_oxygens_on_Si": 0.45, "share_of_its_oxygens_on_Hf": 0.35}, "Po": {"effective_coordination_number": 3.2, "oxygen_bond_angstrom": 2.024, "share_of_its_oxygens_on_Si": 0.33, "share_of_its_oxygens_on_Hf": 0.5}}, "Si_O_Si_bridges": 41, "oxygens_on_one_Si": 14, "O_O_bonds": 0}, "HSE06_on_that_structure": {"vacuum_step_hafnia_less_silica_eV": -0.347, "slab_gap_eV": 4.318}, "structure_from_the_learned_potentials": {"cell_angstrom": [10.5, 10.5, 29.0], "elements": "O Si Si Si O O O Si O O O O O O O Si O O Si Si O O Si O O Si O O Si O Si O Si O Si O O O Si O O O O O Si Si O O O Si O O O O Si O O Si O O O O O Si O Si O Si Si Si O O O O Hf O O O Hf Hf O Hf O Hf Hf O O Hf O O O O Hf O O O O Hf Hf O O O Hf O O Hf O O O O Hf O Hf Hf O O Hf Hf Hf O O O O O O O O O Hf O O Hf Hf Hf Hf O O O O Hf O O O O O O O Ge O Ge O O O Po O O O O Po Ge O Ge O Ge O Ge O O", "tags": "000101011001010100111011011100010111100000010000100101010111101011000101121212111112222212121112122222221121222112121211212212111121221211222111111111111111111111111111", "positions_angstrom": [[7.743, 0.365, 5.5], [9.655, 6.299, 8.118], [7.18, 1.645, 6.375], [8.856, 4.173, 13.863], [1.966, 5.513, 5.702], [2.69, 3.955, 9.636], [10.245, 7.582, 7.334], [1.914, 9.033, 10.171], [9.272, 0.761, 10.098], [6.762, 8.245, 5.305], [7.498, 1.3, 7.953], [8.151, 1.148, 16.651], [8.402, 5.485, 7.468], [9.166, 8.815, 11.135], [0.429, 5.288, 8.04], [8.553, 2.593, 16.156], [3.124, 0.401, 6.726], [3.268, 7.054, 7.464], [9.987, 7.43, 10.876], [2.708, 4.302, 11.21], [7.69, 5.309, 13.727], [9.973, 4.476, 5.748], [4.862, 6.12, 11.246], [5.737, 4.768, 11.533], [5.882, 6.712, 7.293], [0.41, 3.118, 12.262], [0.858, 2.33, 13.637], [7.08, 10.003, 10.054], [1.796, 0.036, 7.596], [5.55, 1.588, 6.176], [4.544, 6.226, 8.051], [1.032, 7.697, 10.452], [3.195, 3.532, 8.143], [9.28, 6.656, 9.644], [3.608, 9.721, 12.432], [2.455, 0.27, 12.885], [6.326, 2.358, 12.576], [1.057, 1.199, 8.491], [6.973, 10.341, 8.502], [4.412, 6.795, 5.166], [4.245, 4.676, 7.668], [9.366, 8.758, 5.314], [4.045, 2.17, 8.251], [5.341, 7.051, 12.532], [7.913, 9.271, 5.894], [8.308, 4.665, 6.071], [7.144, 5.593, 5.267], [2.264, 9.379, 8.642], [3.311, 5.773, 11.511], [2.872, 6.86, 5.886], [5.365, 10.351, 8.144], [4.908, 6.506, 9.654], [7.734, 9.245, 7.543], [3.514, 8.536, 13.506], [6.051, 6.814, 5.681], [1.01, 10.25, 10.704], [7.751, 3.126, 6.045], [8.392, 10.214, 10.968], [4.21, 6.792, 15.275], [4.966, 8.176, 18.156], [8.328, 2.817, 14.556], [1.903, 3.441, 7.131], [9.402, 3.645, 12.432], [0.908, 4.65, 6.608], [1.303, 4.421, 11.977], [4.748, 7.63, 14.014], [0.64, 10.018, 6.625], [0.274, 8.526, 6.134], [4.538, 0.976, 7.293], [0.374, 1.028, 9.976], [1.712, 7.989, 5.496], [10.284, 9.258, 17.637], [7.064, 9.201, 16.991], [2.244, 5.806, 22.013], [0.083, 2.244, 19.598], [10.217, 2.31, 21.806], [6.211, 0.636, 14.809], [2.244, 9.306, 22.016], [5.056, 2.328, 19.743], [4.615, 6.003, 19.721], [6.689, 2.41, 18.601], [10.241, 5.706, 19.598], [9.026, 7.548, 15.183], [3.71, 9.305, 23.413], [6.374, 0.562, 22.311], [7.49, 2.313, 22.014], [4.962, 5.811, 21.829], [6.374, 7.56, 22.312], [3.68, 0.878, 19.347], [5.005, 0.559, 23.786], [3.986, 9.518, 15.946], [7.82, 4.062, 23.83], [10.108, 9.45, 19.624], [3.205, 6.021, 18.088], [3.768, 4.028, 19.762], [7.487, 9.312, 22.016], [6.044, 5.805, 18.205], [3.71, 2.304, 23.413], [8.967, 2.31, 23.394], [10.259, 7.56, 23.761], [7.819, 0.563, 23.829], [10.215, 5.809, 21.806], [3.709, 5.805, 23.411], [4.962, 9.31, 21.83], [0.424, 7.575, 20.017], [3.218, 0.608, 17.357], [2.562, 7.554, 23.829], [10.184, 2.743, 16.438], [2.562, 4.055, 23.829], [5.005, 7.556, 23.786], [1.13, 0.555, 22.294], [10.098, 4.888, 14.695], [3.315, 7.704, 16.883], [1.13, 4.055, 22.291], [3.45, 7.568, 20.308], [2.562, 0.555, 23.834], [7.426, 4.345, 18.649], [8.967, 5.809, 23.394], [2.431, 4.115, 18.303], [6.17, 4.186, 20.277], [10.26, 4.057, 23.762], [9.138, 0.947, 19.2], [10.258, 0.56, 23.762], [5.005, 4.059, 23.787], [6.121, 7.54, 20.231], [4.963, 2.312, 21.83], [6.085, 0.438, 20.141], [4.073, 3.154, 17.266], [4.253, 9.237, 19.756], [1.618, 2.23, 18.207], [2.245, 2.304, 22.015], [7.01, 7.653, 18.423], [1.129, 7.556, 22.291], [8.966, 9.31, 23.394], [7.335, 0.436, 18.367], [7.489, 5.81, 22.014], [2.726, 9.361, 18.184], [1.124, 4.154, 20.08], [7.82, 7.56, 23.828], [6.374, 4.061, 22.312], [10.215, 9.31, 21.806], [0.534, 5.122, 17.696], [0.901, 0.462, 20.221], [1.49, 7.74, 15.995], [8.139, 9.119, 19.306], [5.062, 10.389, 12.287], [9.169, 3.851, 19.563], [0.378, 4.311, 16.128], [8.523, 6.274, 18.756], [3.751, 3.471, 15.577], [9.782, 6.683, 12.302], [1.524, 0.325, 15.75], [3.574, 3.147, 12.006], [8.09, 7.296, 13.45], [3.286, 9.049, 10.996], [3.433, 1.809, 15.072], [7.913, 0.111, 12.47], [0.639, 2.292, 10.907], [0.066, 9.078, 15.718], [5.131, 3.587, 12.689], [4.801, 4.141, 14.359], [6.368, 0.701, 13.104], [2.165, 4.257, 15.942], [1.994, 1.168, 14.281], [7.916, 3.928, 16.785], [5.748, 9.83, 15.925], [6.065, 8.472, 14.54], [5.312, 0.488, 17.353]]}, "structure_after_r2SCAN": {"cell_angstrom": [10.5, 10.5, 29.0], "elements": "O Si Si Si O O O Si O O O O O O O Si O O Si Si O O Si O O Si O O Si O Si O Si O Si O O O Si O O O O O Si Si O O O Si O O O O Si O O Si O O O O O Si O Si O Si Si Si O O O O Hf O O O Hf Hf O Hf O Hf Hf O O Hf O O O O Hf O O O O Hf Hf O O O Hf O O Hf O O O O Hf O Hf Hf O O Hf Hf Hf O O O O O O O O O Hf O O Hf Hf Hf Hf O O O O Hf O O O O O O O Ge O Ge O O O Po O O O O Po Ge O Ge O Ge O Ge O O", "tags": "000101011001010100111011011100010111100000010000100101010111101011000101121212111112222212121112122222221121222112121211212212111121221211222111111111111111111111111111", "positions_angstrom": [[7.743, 0.365, 5.5], [9.655, 6.299, 8.118], [7.18, 1.645, 6.375], [9.014, 4.199, 13.781], [1.966, 5.513, 5.702], [2.716, 3.986, 9.626], [10.245, 7.582, 7.334], [1.97, 9.045, 10.178], [9.321, 0.776, 10.091], [6.762, 8.245, 5.305], [7.498, 1.3, 7.953], [8.494, 1.1, 16.474], [8.402, 5.485, 7.468], [9.242, 8.802, 11.024], [0.429, 5.288, 8.04], [8.89, 2.549, 15.991], [3.124, 0.401, 6.726], [3.268, 7.054, 7.464], [10.074, 7.42, 10.847], [2.846, 4.282, 11.206], [7.836, 5.321, 13.71], [9.973, 4.476, 5.748], [5.003, 6.106, 11.196], [5.908, 4.76, 11.39], [5.882, 6.712, 7.293], [0.51, 3.135, 12.199], [0.934, 2.261, 13.52], [7.122, 10.006, 10.046], [1.796, 0.036, 7.596], [5.55, 1.588, 6.176], [4.544, 6.226, 8.051], [1.111, 7.693, 10.412], [3.195, 3.532, 8.143], [9.322, 6.624, 9.652], [3.747, 9.711, 12.369], [2.598, 0.259, 12.803], [6.508, 2.306, 12.392], [1.057, 1.199, 8.491], [6.973, 10.341, 8.502], [4.412, 6.795, 5.166], [4.245, 4.676, 7.668], [9.366, 8.758, 5.314], [4.045, 2.17, 8.251], [5.527, 7.055, 12.432], [7.913, 9.271, 5.894], [8.308, 4.665, 6.071], [7.144, 5.593, 5.267], [2.264, 9.379, 8.642], [3.477, 5.731, 11.536], [2.872, 6.86, 5.886], [5.365, 10.351, 8.144], [4.942, 6.529, 9.621], [7.734, 9.245, 7.543], [3.674, 8.502, 13.414], [6.051, 6.814, 5.681], [1.064, 10.262, 10.72], [7.751, 3.126, 6.045], [8.462, 10.191, 10.926], [4.46, 6.773, 15.169], [5.267, 8.155, 17.971], [8.542, 2.792, 14.413], [1.903, 3.441, 7.131], [9.522, 3.72, 12.316], [0.908, 4.65, 6.608], [1.472, 4.4, 12.011], [4.94, 7.638, 13.913], [0.64, 10.018, 6.625], [0.274, 8.526, 6.134], [4.538, 0.976, 7.293], [0.418, 1.033, 9.981], [1.712, 7.989, 5.496], [10.585, 9.248, 17.469], [7.327, 9.206, 16.81], [2.576, 5.8, 21.828], [0.386, 2.233, 19.444], [10.549, 2.305, 21.621], [6.38, 0.68, 14.735], [2.577, 9.301, 21.831], [5.387, 2.318, 19.565], [4.94, 5.992, 19.546], [7.012, 2.405, 18.404], [10.547, 5.704, 19.429], [9.223, 7.564, 15.1], [4.042, 9.3, 23.228], [6.707, 0.557, 22.126], [7.822, 2.308, 21.829], [5.294, 5.806, 21.644], [6.707, 7.555, 22.127], [3.967, 0.885, 19.241], [5.337, 0.554, 23.601], [4.197, 9.528, 15.81], [8.153, 4.057, 23.645], [10.424, 9.439, 19.462], [3.491, 6.01, 17.945], [4.092, 4.006, 19.566], [7.819, 9.306, 21.832], [6.361, 5.787, 18.023], [4.042, 2.299, 23.228], [9.299, 2.305, 23.209], [10.591, 7.555, 23.576], [8.151, 0.558, 23.644], [10.548, 5.804, 21.621], [4.041, 5.8, 23.226], [5.294, 9.305, 21.645], [0.743, 7.57, 19.836], [3.435, 0.62, 17.286], [2.894, 7.549, 23.645], [10.533, 2.701, 16.2], [2.894, 4.05, 23.644], [5.338, 7.551, 23.602], [1.462, 0.55, 22.109], [10.292, 4.9, 14.564], [3.566, 7.701, 16.778], [1.462, 4.05, 22.106], [3.793, 7.559, 20.138], [2.894, 0.55, 23.649], [7.757, 4.339, 18.48], [9.299, 5.804, 23.209], [2.736, 4.107, 18.137], [6.492, 4.167, 20.089], [10.593, 4.052, 23.577], [9.448, 0.944, 19.027], [10.59, 0.555, 23.577], [5.338, 4.053, 23.603], [6.444, 7.543, 20.035], [5.295, 2.307, 21.646], [6.412, 0.438, 19.957], [4.352, 3.148, 17.074], [4.591, 9.232, 19.599], [1.936, 2.199, 18.019], [2.577, 2.299, 21.831], [7.324, 7.639, 18.233], [1.462, 7.551, 22.107], [9.298, 9.304, 23.209], [7.656, 0.425, 18.193], [7.821, 5.805, 21.83], [3.006, 9.346, 18.076], [1.449, 4.144, 19.883], [8.152, 7.554, 23.643], [6.707, 4.056, 22.127], [10.547, 9.305, 21.621], [0.822, 5.104, 17.523], [1.21, 0.458, 20.034], [1.741, 7.697, 15.878], [8.453, 9.106, 19.118], [5.202, 10.37, 12.22], [9.48, 3.854, 19.43], [0.648, 4.318, 15.956], [8.841, 6.265, 18.572], [3.993, 3.469, 15.401], [9.918, 6.732, 12.293], [1.713, 0.295, 15.632], [3.757, 3.104, 11.9], [8.242, 7.292, 13.434], [3.376, 9.055, 10.936], [3.607, 1.83, 14.888], [8.036, 0.031, 12.449], [0.719, 2.339, 10.825], [0.349, 9.042, 15.572], [5.337, 3.554, 12.532], [5.066, 4.117, 14.194], [6.506, 0.688, 13.035], [2.43, 4.284, 15.732], [2.137, 1.182, 14.183], [8.327, 3.907, 16.644], [5.953, 9.844, 15.836], [6.257, 8.5, 14.405], [5.548, 0.473, 17.269]]}, "run_times": ["melt and quench of 2 cells with the learned potential PET-MAD, 64 runs (168 atoms): 3,401 to 5,595 s each on 4 vCPUs (AMD EPYC, Intel Xeon).", "r²SCAN relaxation, 128 runs (168 atoms): 415 to 2,333 s each on 16 vCPUs (AMD EPYC, Intel Xeon).", "HSE06 single point, 4 runs (168 atoms): 967 to 1,011 s each on 16 vCPUs (AMD EPYC)."]}